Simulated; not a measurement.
{"formula": "Sc8C3OS3", "space_group": "R-3m", "property": "optical response and colour of a metal", "method": {"name": "r²SCAN", "program": "dft", "known_error": "In our tests on 21 metals, its reflectance near 633 nm missed the measured one by 4 percentage points in the median, but by 19 to 28 in copper, TiN and AuAl₂, and in an earlier test by 38 in VN."}, "notes": ["The spectrum is that of independent particles, without local fields or spin–orbit coupling. The free electrons' damping isn't calculated, but taken as 0.1 eV. The transitions between bands are smeared by 0.1 eV, and their lifetimes, which would smooth peaks and dips, are left out.", "A reflectance is a flat surface's at normal incidence, and the colour is that of its mirror reflection in daylight. They and ε are means over polarisations. The film is free-standing and has that mean ε, and the sunlight is AM1.5G. The sphere is far smaller than the wavelength, and a value for a range is a mean over photon energy.", "The lowest plasmon is taken as the first energy at which ε₁ rises through zero with an ε₂ under 2, or under 5 if that zero is sharp. The strongest peak of energy loss can lie far higher. Over 8 eV ε₁ often grazes zero, so the plasmon can be many eV wide, and another zero could have counted. Its energy hasn't been tested against measurement."], "values": {"unscreened_plasma_energy_of_free_electrons_eV": 2.72, "least_unscreened_plasma_energy_over_polarisations_eV": 2.32, "polarisation_of_plasmon_and_onset": "across c", "lowest_plasmon_eV": 18.26, "interband_onset_eV": null, "reflectance_percent": {"450 nm": 35, "550 nm": 34, "633 nm": 28, "650 nm": 28}, "permittivity_at_633_nm": {"ε1": 7.7, "ε2": 5.4}, "interband_ε2": {"0.5 eV": 38, "0.75 eV": 22, "1 eV": 8.3, "1.25 eV": 6.0, "1.5 eV": 3.6, "2 eV": 5.5, "3 eV": 7.2, "5 eV": 7.0}, "colour_CIELAB": {"L*": 64, "a*": -5, "b*": -2, "C*": 5}, "sunlight_absorbed_by_an_opaque_piece_percent": 63, "daylight_through_a_10_nm_film_percent": 45, "width_of_hyperbolic_range_eV": 0.0, "absorption_of_a_small_sphere_in_water_um2_per_um3": {"400 to 700 nm": 14, "700 to 1350 nm": 12}, "mean_interband_ε2_from_800_to_2500_nm": 13}, "structure": {"cell": {"a": 6.802, "c": 17.426}, "sites": [["Sc", "6c", 0, 0, 0.2364], ["Sc", "18h", 0.1627, 0.8373, 0.0964], ["C", "9d", 0.5, 0, 0.5], ["O", "3b", 0, 0, 0.5], ["S", "9e", 0.5, 0, 0]], "relaxed_in": "r²SCAN", "starting_structure": "a calculated one from the Alexandria database"}, "ground_state": {"method": "r²SCAN", "program": "dft", "energy_above_hull_meV_per_atom": 27, "magnetic_order": "none"}, "notes_on_the_results": {"notes": ["The free electrons' plasma energy is 2.72 eV (2.9 across c and 2.3 along c). The plasmon is given for light polarised across c, where the crystal conducts best. That polarisation's ε₁ first rises through zero at 1.41 eV, but with an ε₂ of 4.1 that is too damped to count as a plasmon. With such a loss a zero counts only if its width is under a fifth of its energy, and this one's width is 0.30 eV, which depends on the assumed damping. The lowest zero that is sharp, or has little loss, is the plasmon at 18.26 eV.", "Up to 8 eV, the mean ε₂ of the transitions between bands has local peaks of 39 at 0.5 eV, 9.3 at 2.5 eV and 7.9 at 6.0 eV. For light polarised across c, the ε₂ of the transitions between bands is already over 1 at 0.3 eV, the lowest energy that is looked at, so no onset is given. A clear window, in which it stays under 1 just above the plasmon, is looked for only where the plasmon lies under 5 eV.", "At 633 nm, depending on the polarisation, it reflects 27% across c and 31% along c, a contrast of 4 points.", "Between 0.5 and 5 eV, a small sphere of it in water absorbs with its most prominent peak at 1.35 eV, where its cross-section for each volume is 19 μm² per μm³ and ε is −1.6 + 5.0i for the polarisation that absorbs most. By 5 eV that cross-section has risen further, to 37. The sphere's plasmon needs ε₁ near −3.5 and a small ε₂.", "From 1.04 eV to 1.40 eV, ε₁ is negative for one polarisation and positive for another, and that is the widest of several such stretches. But to count as hyperbolic it has to be larger in size than ε₂ in both, and no such range is 0.05 eV wide. Within that stretch it comes nearest at 1.24 eV, where ε is −3.8 + 7.7i across c and 2.4 + 4.4i along c."]}, "run_times": {"this_property": ["r²SCAN single point with independent-particle optics (15 atoms, 320 k-points, 175 bands, k·p interpolation between the k-points): 1.8 min on 4 vCPUs (AMD EPYC)."]}}